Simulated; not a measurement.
{"formula": "Co3ZnIn2", "space_group": "P4/mmm", "property": "relaxed structure and formation energy", "method": {"name": "r²SCAN", "program": "dft", "known_error": "On magnetic metals in our tests, it missed measured formation enthalpies by 0.08 eV per atom and volumes by 2% on average. Its competing phases and elements may have used any of our builds. Put on one zero, their energies agreed within 0.13 meV per atom in nine of ten, but about one magnetic run in fifty ended in another state."}, "notes": ["The hull is built from a list of measured and predicted phases of these elements, in the same method. Most of those were relaxed by a learned potential and then loosely by DFT, which in a few left the potential's cell as it was.", "In our tests the cohesive energies of 22 transition metals missed by 0.4 eV per atom on average, and a compound carries its elements' errors in proportion.", "The states at the Fermi level are averaged over about 0.1 eV.", "A label such as Co1 counts that element's sites, in the structure's order.", "Our list of phases has no other structure of this formula, so none was compared.", "r²SCAN puts the magnetic metals Cr, Fe and Co too low in energy beside many of their compounds, so one that has been made can seem unstable, most of all where that element is among its competing phases. In our tests, the formation energies of CoSb, Co₂P, Zr₂Co, HfCo₂, FeGe, FeSi and Cr₃Si lay about 0.1 to 0.2 eV per atom above measured ones, but those of Pt's alloys with Cr or Fe (CrPt₃, FePt, FePt₃ and Fe₃Pt) lay about as far below.", "r²SCAN can give a metal moments that are too large, or that the real one lacks, and can choose the wrong order."], "caution": "Some of these results are doubtful; see the notes after them.", "structure": {"cell": {"a": 3.087, "c": 8.976}, "sites": [["Co", "1a", 0, 0, 0], ["Co", "2g", 0, 0, 0.3512], ["Zn", "1d", 0.5, 0.5, 0.5], ["In", "2h", 0.5, 0.5, 0.1753]], "relaxed_in": "r²SCAN", "before_relaxation": {"source": "a guess, made by putting other elements into a known structure and scaling its cell", "space_group": "P4/mmm", "cell": {"a": 2.996, "c": 9.037}, "sites": [["Co", "1a", 0, 0, 0], ["Co", "2g", 0, 0, 0.3271], ["Zn", "1d", 0.5, 0.5, 0.5], ["In", "2h", 0.5, 0.5, 0.1693]]}}, "values": {"formation_energy_eV_per_atom": 0.156, "energy_above_hull_meV_per_atom": 190, "cohesive_energy_eV_per_atom": 3.25, "band_gap_eV": 0.0, "states_at_fermi_level_per_eV_per_atom": 0.34, "unenhanced_sommerfeld_coefficient_mJ_per_K2_per_mol_of_atoms": 0.79, "density_g_per_cm3": 9.16, "volume_Å3_per_atom": 14.26, "magnetic_order": "antiferromagnetic", "kind_of_order_is_decided_in_this_method": true, "net_moment_μB_per_formula_unit": 0.0, "dimensions_of_bonding": 3, "is_polar": false, "nearest_neighbours_Å": {"Co–Zn": 2.56, "Co–In": 2.69}, "neighbours": {"Co1": "8 In at 2.69 Å and 6 Co (4 at 3.09 and 2 at 3.15 Å)", "Co2": "4 Zn at 2.56 Å, 6 Co (1 at 2.67, 4 at 3.09 and 1 at 3.15 Å) and 4 In at 2.69 Å", "Zn": "8 Co at 2.56 Å and 2 In at 2.91 Å", "In": "8 Co at 2.69 Å, 1 Zn at 2.91 Å and 5 In (4 at 3.09 and 1 at 3.15 Å)"}, "shortest_distances_of_other_pairs_Å": {"Zn–Zn": 3.09}, "lowest_mixture_of_other_formulas": [{"formula": "Co2ZnIn5", "space_group": "P4_2/m", "share_of_atoms": 0.533, "formation_energy_eV_per_atom": -0.041, "structure_is_from": "OQMD"}, {"formula": "Co", "share_of_atoms": 0.3}, {"formula": "Co2Zn3", "space_group": "P4_132", "share_of_atoms": 0.167, "formation_energy_eV_per_atom": -0.069, "structure_is_from": "our own calculations"}], "energy_above_that_mixture_meV_per_atom": 190}, "notes_on_the_results": {"notes": ["DFT reaches this structure both by itself and after a learned potential has taken the relaxation's first steps. No distortion of lower symmetry was looked for, except any that an order of spins or orbitals brings, so the crystal may be unstable against one.", "The formation energy is relative to ferromagnetic fcc Co (lower in r²SCAN than its usual form), hcp Zn and tetragonal In.", "In its magnetic order, a distortion strains the crystal by up to 1.9%, which is averaged out in the structure that is given."]}, "run_times": {"relaxation_and_ground_state": ["The learned potential PET-OMat, first guess at the structure, which DFT may not use (6 atoms): 10 s on 4 vCPUs (AMD EPYC).", "r²SCAN single point, 2 runs (spin-polarised): 15 s (6 atoms, 128 k-points) and 30 s (12 atoms, 196 k-points, light settings) on 4 vCPUs (AMD EPYC).", "r²SCAN relaxation, 2 runs (6 atoms, spin-polarised): 23 s (243 k-points, 9 steps) and 24 s (432 k-points, 8 steps) on 4 vCPUs (AMD EPYC).", "r²SCAN relaxation, 8 runs (spin-polarised): from 12 s (12 atoms, 243 k-points, 6 steps) to 35 s (12 atoms, 528 k-points, 5 steps) on 16 vCPUs (AMD EPYC), summing to 3.0 min.", "r²SCAN single point, 22 runs: from 8 s (6 atoms, 384 k-points, light settings) to 34 s (12 atoms, 200 k-points, spin-polarised, light settings) on 4 vCPUs (AMD EPYC), summing to 7.0 min.", "r²SCAN single point, 4 runs (spin-polarised): from 14 s (24 atoms, 96 k-points, light settings) to 22 s (12 atoms, 528 k-points) on 16 vCPUs (AMD EPYC), summing to 68 s.", "r²SCAN single point with band energies (12 atoms, 528 k-points, bands at 221 k-points, spin-polarised): 23 s on 16 vCPUs (AMD EPYC).", "Together these used 1.8 vCPU-hours."]}}